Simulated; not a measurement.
{"formula": "K2SnSe3", "space_group": "P-1", "property": "dielectric response", "method": {"name": "r²SCAN perturbation theory for the field, and r²SCAN+rVV10 finite displacements for the vibrations, at 0 K", "program": "dft", "known_error": "In our tests against measurements, in r²SCAN, electronic permittivities of main-group and closed-shell compounds were typically 4% too high (65 crystals), and static ones under 20 were 4% off (85, mostly measured at room temperature)."}, "notes": ["The indices and the reflectance, at normal incidence, hold well below the gap and above the vibrations, and the polarisability is by Clausius and Mossotti's relation. A single permittivity is a mean over directions, and the single index and the reflectance follow from the mean electronic permittivity. The principal indices are listed lowest first, and the birefringence is their spread.", "Tensors have x along a and y in the plane of a and b, and a Born tensor is that of the atom at its site's listed position, with a row for each direction of the field. An element's sites are numbered in the structure's order.", "The listed frequencies are harmonic, at Γ and transverse, with each degenerate set given once. Stability away from Γ wasn't calculated.", "The values leave out spin–orbit coupling.", "The remaining notes are on the crystal's structure and ground state.", "A real form can lie above another if it is made at high pressure or temperature. DFT can also misrank two forms, as r²SCAN puts rutile above anatase, and hcp Co above bcc.", "The gap in r²SCAN+rVV10 is typically 20 to 30% too narrow, by our tests."], "caution": "The crystal's structure or ground state is in some doubt; see the notes after the results.", "structure": {"cell": {"a": 6.83, "b": 7.545, "c": 8.573, "alpha": 75.65, "beta": 75.42, "gamma": 67.86}, "sites": [["K", "2i", 0.1094, 0.2087, 0.1071], ["K", "2i", 0.3673, 0.5247, 0.3121], ["Sn", "2i", 0.3464, 0.065, 0.6908], ["Se", "2i", 0.1438, 0.4097, 0.7123], ["Se", "2i", 0.2698, 0.9448, 0.4578], ["Se", "2i", 0.3616, 0.8067, 0.9356]], "relaxed_in": "r²SCAN+rVV10", "starting_structure": "a calculated one from the Materials Project"}, "values": {"static_permittivity": 7.54, "electronic_permittivity": 4.31, "ionic_permittivity": 3.23, "refractive_index": 2.08, "principal_refractive_indices": [2.004, 2.079, 2.146], "birefringence": 0.142, "reflectance_below_the_gap": 0.123, "electronic_polarisability_Å3_per_formula_unit": 24.4, "static_permittivity_tensor": [[6.85, -0.03, -0.5], [-0.03, 7.64, -0.08], [-0.5, -0.08, 8.15]], "electronic_permittivity_tensor": [[4.12, -0.11, -0.2], [-0.11, 4.33, 0.05], [-0.2, 0.05, 4.49]], "born_charges_e": [{"site": "K1", "mean": 1.18, "tensor": [[1.21, -0.12, -0.04], [-0.03, 1.11, 0.31], [-0.02, 0.12, 1.24]]}, {"site": "K2", "mean": 1.21, "tensor": [[1.11, 0.14, 0], [0.01, 1.29, -0.21], [-0.02, -0.11, 1.24]]}, {"site": "Sn", "mean": 2.52, "tensor": [[1.64, -0.08, -0.27], [-0.16, 2.63, 0.21], [-0.3, 0.29, 3.29]]}, {"site": "Se1", "mean": -1.67, "tensor": [[-1.27, 0.39, 0.19], [0.24, -2.35, -0.16], [0.19, -0.3, -1.41]]}, {"site": "Se2", "mean": -1.6, "tensor": [[-1.56, -0.25, -0.04], [-0.08, -1.2, -0.44], [0.12, -0.49, -2.05]]}, {"site": "Se3", "mean": -1.64, "tensor": [[-1.13, -0.07, 0.16], [0.01, -1.49, 0.28], [0.03, 0.49, -2.31]]}], "infrared_active_frequencies_cm-1": [50, 60, 67, 79, 91, 100, 105, 109, 113, 119, 132, 189, 220, 227, 269], "permittivity_that_each_adds": [0.05, 0.16, 0.09, 0.07, 0.22, 0.51, 0.43, 0.17, 0.05, 0.55, 0.32, 0.1, 0.11, 0.24, 0.17], "other_optical_frequencies_cm-1": [37, 43, 56, 67, 73, 83, 86, 94, 106, 108, 114, 122, 126, 132, 181, 204, 253, 269], "highest_polar_longitudinal_frequency_cm-1": 286}, "ground_state": {"method": "r²SCAN+rVV10", "program": "dft", "energy_above_hull_meV_per_atom": 8, "magnetic_order": "none"}, "notes_on_the_results": {"notes": ["Of the 3.23 that the ions add to the mean permittivity, 0.55 comes from the vibration at 119 cm⁻¹ (kinetic energy 55% K and 45% Se), 0.51 from that at 100 cm⁻¹ (66% K and 24% Se) and 0.43 from that at 105 cm⁻¹ (76% K and 22% Se). The lowest vibration that adds 0.1 or more is at 60 cm⁻¹ (87% Se and 11% K), and adds 0.16. The polar vibrations' mean frequency, weighted by what each adds and taken over inverse squares, is 107 cm⁻¹. That leaves out those under 60 cm⁻¹, which together add only 0.05.", "The lowest optical vibration's kinetic energy is 61% Se, 23% K and 17% Sn, and the highest one's 50% Sn and 50% Se.", "The structure's symmetry forbids piezoelectricity.", "The remaining notes are on the crystal's structure and ground state.", "The crystal lies 8 meV per atom above another structure of this formula, one built by analogy with a form of K₂SnTe₃, in space group Cmce."]}, "run_times": {"this_property": ["r²SCAN+rVV10 finite-difference Γ-point phonons with their ground state (12 atoms, 48 k-points): 3.3 min on 16 vCPUs (AMD EPYC).", "r²SCAN DFPT permittivity and Born charges with their ground state (12 atoms, 48 k-points, further k-points of its own for the field's response): 34 s on 16 vCPUs (AMD EPYC).", "Together these used 62 vCPU-minutes."]}}